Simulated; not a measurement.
{"formula": "CaPdAu6", "space_group": "P4/mmm", "property": "optical response and colour of a metal", "method": {"name": "r²SCAN", "program": "dft", "known_error": "In our tests on 21 metals, its reflectance near 633 nm missed the measured one by 4 percentage points in the median, but by 19 to 28 in copper, TiN and AuAl₂, and in an earlier test by 38 in VN."}, "notes": ["The spectrum is that of independent particles, without local fields or spin–orbit coupling. The free electrons' damping isn't calculated, but taken as 0.1 eV. The transitions between bands are smeared by 0.1 eV, and their lifetimes, which would smooth peaks and dips, are left out.", "A reflectance is a flat surface's at normal incidence, and the colour is that of its mirror reflection in daylight. They and ε are means over polarisations. The film is free-standing and has that mean ε, and the sunlight is AM1.5G. The sphere is far smaller than the wavelength, and a value for a range is a mean over photon energy.", "r²SCAN puts the filled d bands of Au too high, so any transitions from them begin too low, in a true metal by some tenths of an eV.", "The lowest plasmon is taken as the first energy at which ε₁ rises through zero with an ε₂ under 2, or under 5 if that zero is sharp."], "values": {"unscreened_plasma_energy_of_free_electrons_eV": 5.69, "least_unscreened_plasma_energy_over_polarisations_eV": 5.56, "polarisation_of_plasmon_and_onset": "none, as they are those of the mean ε", "lowest_plasmon_eV": null, "interband_onset_eV": null, "reflectance_percent": {"450 nm": 51, "550 nm": 54, "633 nm": 62, "650 nm": 65}, "permittivity_at_633_nm": {"ε1": -7.7, "ε2": 10}, "interband_ε2": {"0.5 eV": 83, "0.75 eV": 48, "1 eV": 25, "1.25 eV": 16, "1.5 eV": 13, "2 eV": 9.9, "3 eV": 8.0, "5 eV": 5.4}, "plasmonic_quality_−ε1/ε2_at_633_nm": 0.74, "colour_CIELAB": {"L*": 79, "a*": 4, "b*": 4, "C*": 6}, "sunlight_absorbed_by_an_opaque_piece_percent": 31, "daylight_through_a_10_nm_film_percent": 37, "width_of_hyperbolic_range_eV": 0.0, "absorption_of_a_small_sphere_in_water_um2_per_um3": {"400 to 700 nm": 26, "700 to 1350 nm": 4.4}, "mean_interband_ε2_from_800_to_2500_nm": 32}, "structure": {"cell": {"a": 5.875, "c": 4.196}, "sites": [["Ca", "1a", 0, 0, 0], ["Pd", "1c", 0.5, 0.5, 0], ["Au", "2f", 0, 0.5, 0], ["Au", "4k", 0.2574, 0.2574, 0.5]], "relaxed_in": "r²SCAN", "starting_structure": "a calculated one from the Alexandria database"}, "ground_state": {"method": "r²SCAN", "program": "dft", "energy_above_hull_meV_per_atom": 79, "magnetic_order": "none"}, "notes_on_the_results": {"notes": ["The free electrons' plasma energy is 5.69 eV (5.6 across c and 5.9 along c). The mean ε₁ first rises through zero at 5.88 eV, but with an ε₂ of 4.8 that is too damped to count as a plasmon. With such a loss a zero counts only if its width is under a fifth of its energy, and this one's width is more than that energy. The mean ε has no plasmon up to 24 eV.", "The mean ε₂ of the transitions between bands is already over 1 at 0.3 eV, the lowest energy that is looked at, so no onset is given.", "At 633 nm, depending on the polarisation, it reflects 61% across c and 66% along c, a contrast of 5 points.", "The absorption of a small sphere of it in water has no strong, clear peak between 0.5 and 5 eV, but rises to 75 μm² per μm³ by 5 eV. The sphere's plasmon needs ε₁ near −3.5 and a small ε₂.", "From 4.71 eV to 5.35 eV, ε₁ is negative for one polarisation and positive for another, and that is the widest of several such stretches. But to count as hyperbolic it has to be larger in size than ε₂ in both, and no such range is 0.05 eV wide. Within that stretch it comes nearest at 5.04 eV, where ε is −0.94 + 5.2i across c and 0.66 + 5.8i along c."]}, "run_times": {"this_property": ["r²SCAN single point with independent-particle optics (8 atoms, 432 k-points, 127 bands, k·p interpolation between the k-points): 1.9 min on 4 vCPUs (Intel Xeon)."]}}